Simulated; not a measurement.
{"formula": "Pr2NiO4", "space_group": "P4_2/ncm", "property": "band gap", "method": {"name": "HSE06, without phonons or spin–orbit coupling", "program": "our DFT code", "known_error": "In our tests on 44 magnetic insulators of 3d metals, HSE06 missed the measured gap, mostly an edge of absorption, by 0.7 eV on average, and was usually too wide."}, "notes": ["Real 4f levels can lie within the gap, and absorb light below it.", "Excitations within a partly filled d shell can absorb light far below this gap.", "The remaining notes are on the crystal's structure and ground state.", "Pr is calculated as trivalent, with its 4f electrons held in the core, so their moment and levels are left out. Its PAW file is pslibrary's, regenerated with an added f projector that was set by agreement with VASP.", "Pr's filled 4f level can really lie above the anions' bands, and narrow the gap greatly. Pr₂O₃'s measured optical gap is 3.9 eV (quoted by Boust et al., arXiv:2110.00400), while in our test HSE06 gave 5.3 with Pr's 4f shell frozen.", "r²SCAN+U can choose the wrong magnetic order, or give one to a crystal that really has none."], "structure": {"origin_choice": 2, "cell": {"a": 5.518, "c": 12.312}, "sites": [["Pr", "8i", 0.0125, 0.0125, 0.1361], ["Ni", "4c", 0, 0, 0.5], ["O", "4a", 0.75, 0.25, 0], ["O", "4e", 0.25, 0.25, 0.4781], ["O", "8i", 0.0426, 0.0426, 0.6776]], "relaxed_in": "r²SCAN+U (U = 2.4 eV on Ni)", "starting_structure": "a measured one from the Crystallography Open Database"}, "values": {"band_gap_eV": 3.31, "gap_type": "indirect", "valence_top_at": "X", "conduction_bottom_at": "Γ", "least_direct_gap_eV": 3.8, "least_direct_gap_at": "Γ", "sizes_of_the_largest_moments_within_atomic_spheres_μB": {"Ni": 1.63}}, "ground_state": {"method": "r²SCAN+U", "program": "our DFT code", "energy_above_hull_meV_per_atom": 10, "band_gap_eV": 2.43, "magnetic_order_without_4f_moments": "antiferromagnetic"}, "run_times": {"this_property": ["Our DFT code, HSE06 single point with band energies (28 atoms, 18 k-points, bands at 5 k-points, spin-polarised): 10 min on 16 vCPUs (AMD EPYC)."]}}